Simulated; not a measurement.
{"material": "amorphous Si₂₇Ge₁₈Te₅₀Se₅", "family": "infrared chalcogenide glasses", "design": {"base": "Te", "second": "Se", "second_percent": 5, "third": "Ge", "third_percent": 18, "fourth": "Si", "fourth_percent": 27}, "nominal_atomic_percent": {"Ge": 18.0, "Se": 5.0, "Si": 27.0, "Te": 50.0}, "method": "One cell of this glass, which learned potentials quenched from the melt and DFT then relaxed. One cell's values scatter about the glass's. The melts were cooled under a load, which was chosen to bring six trial glasses near their measured densities. So fast a quench leaves more disorder than a real glass has, and the composition may really crystallise or unmix. VASP then calculated the cells in r²SCAN+rVV10 at one k-point, without spin. A cell counts as relaxed if no force is over 0.15 eV/Å. A learned potential proposes how the ions follow a strain or a field, and directions in which it slides are pinned. That can leave one cell's modulus a fifth too high. The moduli are Voigt's averages, an upper bound. Neighbours are counted within 0.4 Å of the sum of their covalent radii but not across four-membered rings, and their means are over the atoms. The mean bond length averages each kind of bond's median. The formation energy is from the elements' crystals and molecules, whose runs had their own cutoff and k-meshes, with no correction. The electrons' responses are plain r²SCAN's. The spectrum is of independent electrons on a finer mesh, with the empty bands raised by HSE06's shift. Tauc's line is fitted where α is 100,000 to 400,000 per cm. The index is at 1550 nm, from that spectrum alone. The index leaves out the defects' absorption, below the Tauc gap or under 0.25 eV in r²SCAN. A nearly gapless cell's index can be a fifth from the others'.", "check_against_measurements": {"summary": "Against measurements on chalcogenide films and glasses, this method's mean error, and its root-mean-square error in a change, were: density 3% low and 4% (32 cases, and 1 with no value); Young's modulus 14% low and 20% (32 cases); index 7% high and 11% (18 cases); dielectric constant κ 4% high and 24% (8 cases, and 2 with no value); Tauc gap 22% low and 29% (27 cases). Over amorphous materials of all sorts, they were 1% high and 2% for 50 bond lengths, and 1% high and 13% for 53 coordination numbers. Between like materials the Tauc gap did no better than predicting no change. There were too few cases to judge dielectric constant κ. No formation energy or thermal conductivity was compared.", "properties": {"density": {"bar": "met", "least_change_taken_as_resolved": "10%"}, "Young's modulus": {"bar": "missed, with an error in a change of 20%, against a bar of 13% and 44% for predicting no change", "least_change_taken_as_resolved": "22%"}, "refractive index": {"bar": "missed, with an error in a change of 11%, against a bar of 3.5% and 22% for predicting no change", "least_change_taken_as_resolved": "13%"}, "mean bond length": {"bar": "missed, with an error in a change of 2.7% among films, against a bar of 2% and 22% for predicting no change", "least_change_taken_as_resolved": "4%"}, "mean coordination number": {"bar": "missed, with an error in a change of 13% (15% among films), against a bar of 10% and 69% for predicting no change", "least_change_taken_as_resolved": "17%"}}, "failed": {"Tauc gap, between like materials": "an error in a change of 29%, against a bar of 9% and 24% for predicting no change"}}, "atoms_in_the_cell": {"Ge": 18, "Se": 5, "Si": 27, "Te": 50}, "density_g_per_cm3": 4.496, "youngs_modulus_gpa": 21.295, "mean_coordination": 2.9, "mean_bond_length_angstrom": 2.558, "formation_energy_ev_per_atom": 0.023, "static_dielectric_constant": 13.688, "refractive_index": 3.337, "tauc_gap_ev": 0.923, "bulk_modulus_gpa": 17.05, "shear_modulus_gpa": 8.242, "electronic_dielectric_constant": 10.005, "hse06_gap_between_levels_at_gamma_ev": 0.808, "failures": [], "structure_from_the_learned_potential": {"cubic_cell_side_angstrom": 14.757, "positions_angstrom": {"Ge": [[6.557, 6.092, 3.879], [13.783, 12.968, 13.685], [8.652, 3.376, 11.163], [6.73, 9.068, 10.807], [10.523, 1.369, 2.984], [7.153, 10.967, 13.98], [3.657, 13.057, 13.918], [11.915, 6.101, 7.97], [7.211, 3.976, 9.217], [6.185, 2.236, 5.753], [3.769, 1.07, 11.575], [5.377, 2.546, 8.159], [13.809, 7.704, 8.327], [14.16, 12.417, 4.143], [11.758, 10.818, 10.992], [12.83, 1.259, 10.969], [9.502, 9.952, 4.306], [9.247, 14.712, 8.791]], "Se": [[10.374, 3.279, 0.024], [11.801, 6.932, 14.468], [0.284, 10.769, 5.619], [6.647, 0.957, 1.59], [6.732, 11.073, 7.513]], "Si": [[5.736, 6.538, 0.661], [2.392, 11.551, 6.113], [8.242, 0.236, 3.137], [13.48, 6.212, 1.12], [13.69, 5.387, 4.827], [1.613, 9.667, 13.582], [8.042, 10.308, 9.199], [3.931, 9.263, 13.505], [5.057, 9.469, 7.703], [6.959, 3.157, 1.913], [3.5, 10.219, 9.435], [8.422, 7.127, 7.228], [11.445, 4.873, 13.491], [4.702, 10.201, 11.464], [8.241, 4.09, 0.189], [1.64, 2.882, 4.614], [0.73, 14.347, 4.681], [0.623, 2.515, 6.686], [10.8, 12.383, 2.592], [11.782, 12.731, 4.641], [8.548, 12.81, 2.391], [14.719, 9.933, 0.517], [5.257, 10.139, 0.455], [1.373, 3.059, 10.409], [1.445, 9.078, 9.796], [6.117, 7.33, 7.671], [13.58, 3.933, 13.1]], "Te": [[4.76, 4.445, 1.714], [5.068, 8.364, 2.24], [2.822, 12.438, 8.475], [11.674, 14.279, 1.229], [8.738, 12.863, 14.603], [2.209, 3.735, 8.132], [1.413, 5.381, 4.302], [9.008, 7.362, 4.777], [3.793, 9.535, 5.556], [9.153, 12.271, 10.316], [6.805, 3.401, 13.004], [4.429, 6.816, 13.302], [12.64, 10.471, 13.88], [13.054, 3.668, 6.599], [0.534, 4.996, 14.623], [6.083, 6.515, 10.069], [3.281, 0.772, 14.206], [7.158, 14.597, 5.403], [4.98, 5.742, 6.133], [10.179, 5.514, 11.42], [0.369, 1.434, 2.993], [10.877, 11.042, 6.282], [1.549, 12.007, 12.541], [12.267, 4.783, 2.846], [4.294, 12.17, 1.497], [6.689, 0.615, 9.439], [10.004, 1.089, 11.239], [0.169, 0.107, 7.118], [0.498, 12.077, 1.743], [5.701, 12.459, 12.168], [13.951, 4.366, 10.627], [4.0, 2.071, 4.153], [9.052, 4.686, 7.459], [14.659, 8.137, 2.274], [13.438, 1.514, 13.582], [8.263, 6.531, 0.786], [13.036, 13.162, 10.971], [3.111, 13.49, 4.709], [3.236, 3.726, 11.886], [0.938, 7.848, 11.952], [7.961, 3.667, 4.196], [10.978, 9.902, 2.15], [12.782, 7.605, 5.742], [1.573, 7.284, 8.065], [7.246, 11.133, 3.705], [9.889, 8.498, 8.751], [8.433, 9.065, 12.729], [13.966, 10.259, 9.09], [1.219, 0.603, 10.559], [11.375, 0.326, 5.328]]}}, "structure_relaxed_by_dft": {"cubic_cell_side_angstrom": 14.835, "positions_angstrom": {"Ge": [[6.597, 6.146, 3.924], [13.886, 13.034, 13.928], [8.766, 3.427, 11.179], [6.665, 9.153, 10.852], [10.612, 1.341, 3.036], [7.183, 11.173, 14.02], [3.632, 13.286, 14.129], [12.13, 5.579, 8.13], [7.477, 3.943, 9.102], [6.182, 2.234, 5.768], [3.828, 1.245, 11.924], [5.642, 2.458, 8.295], [13.557, 7.842, 8.62], [14.224, 12.353, 4.247], [11.817, 11.049, 10.955], [12.578, 1.248, 10.983], [9.42, 9.984, 4.146], [9.187, 0.109, 8.833]], "Se": [[10.446, 3.338, 14.826], [11.868, 6.964, 14.562], [0.346, 10.635, 5.601], [6.72, 0.999, 1.562], [6.728, 10.962, 7.462]], "Si": [[5.776, 6.632, 0.58], [2.424, 11.473, 6.15], [8.325, 0.285, 3.111], [13.56, 6.262, 1.139], [13.758, 5.305, 4.862], [1.655, 9.821, 13.689], [7.98, 10.464, 9.32], [3.966, 9.453, 13.544], [5.061, 9.387, 7.879], [7.032, 3.212, 1.841], [3.498, 10.266, 9.542], [8.457, 7.304, 7.289], [11.544, 4.93, 13.543], [4.743, 10.424, 11.537], [8.322, 4.182, 0.131], [1.696, 2.808, 4.649], [0.696, 14.31, 4.806], [0.715, 2.434, 6.75], [10.886, 12.426, 2.508], [11.835, 12.656, 4.585], [8.649, 12.958, 2.325], [0.006, 10.004, 0.572], [5.301, 10.283, 0.428], [1.416, 3.044, 10.499], [1.387, 9.18, 9.852], [6.158, 7.244, 7.85], [13.663, 3.969, 13.136]], "Te": [[4.827, 4.464, 1.523], [5.168, 8.469, 2.188], [2.852, 12.448, 8.493], [11.792, 14.418, 1.259], [8.77, 13.086, 14.62], [2.264, 3.693, 8.196], [1.401, 5.314, 4.338], [8.99, 7.429, 4.779], [3.796, 9.413, 5.687], [9.514, 12.411, 10.022], [6.88, 3.537, 12.983], [4.465, 6.998, 13.305], [12.842, 10.514, 13.921], [13.146, 3.378, 6.406], [0.518, 5.003, 14.711], [6.405, 6.168, 10.119], [3.12, 0.889, 14.521], [7.197, 14.683, 5.349], [5.099, 5.718, 6.177], [10.283, 5.564, 11.463], [0.351, 1.321, 3.096], [10.798, 10.986, 6.156], [1.552, 12.181, 12.699], [12.29, 4.874, 2.864], [4.3, 12.253, 1.581], [6.529, 0.147, 9.198], [9.829, 1.026, 11.468], [0.229, 0.037, 7.266], [0.525, 12.127, 1.842], [5.62, 12.686, 12.276], [14.138, 4.467, 10.691], [4.035, 2.045, 4.097], [9.386, 4.912, 7.425], [14.722, 8.189, 2.315], [13.447, 1.545, 13.532], [8.31, 6.635, 0.671], [13.11, 13.365, 11.252], [3.102, 13.515, 4.825], [3.118, 3.882, 12.064], [0.893, 8.032, 12.049], [7.962, 3.7, 4.171], [10.922, 9.951, 1.985], [12.688, 7.359, 5.984], [1.285, 7.275, 8.257], [7.234, 11.304, 3.561], [9.84, 8.674, 8.85], [8.5, 9.38, 12.724], [14.081, 10.499, 9.078], [1.402, 0.584, 10.687], [11.489, 0.162, 5.322]]}}, "run_times": ["melt and quench on a learned NEP in LAMMPS, and an anneal on PET-MAD-S 1.6, 6 runs (100 atoms): 1,025 to 1,046 s each on 4 vCPUs (AMD EPYC).", "r²SCAN+rVV10 relaxation in VASP, 6 runs (100 atoms): 595 to 2,106 s each on 16 vCPUs (AMD EPYC, Intel Xeon).", "r²SCAN response to a field in VASP, 4 runs (100 atoms): 2,416 to 3,603 s each on 16 vCPUs (AMD EPYC).", "r²SCAN+rVV10 force constants in VASP, 4 runs (100 atoms): 618 to 1,037 s each on 16 vCPUs (AMD EPYC, Intel Xeon).", "r²SCAN+rVV10 elastic constants in VASP, 6 runs (100 atoms): 942 to 1,336 s each on 16 vCPUs (AMD EPYC, Intel Xeon).", "HSE06 levels in VASP, 4 runs (100 atoms): 178 to 449 s each on 16 vCPUs (AMD EPYC, Intel Xeon).", "r²SCAN optical spectrum in VASP, 4 runs (100 atoms): 493 to 838 s each on 16 vCPUs (AMD EPYC)."]}